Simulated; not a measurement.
{"formula": "ScPuBr4", "space_group": "P-1", "property": "altermagnetism and spin splitting", "method": {"name": "r²SCAN+rVV10", "program": "dft", "known_error": "Its classing of a given order agreed with a second analysis for all 137 antiferromagnets in our tests, so it is as sure as the calculated order and structure."}, "notes": ["These values belong to the calculated collinear order, which may well not be the real one, and another order would have others.", "The values leave out spin–orbit coupling.", "The remaining notes are on the crystal's structure and ground state.", "A partly filled 5f shell has several states in r²SCAN, and a calculation can end in one that is up to 0.1 eV per atom above the lowest, with another gap and another ranking of the magnetic orders. An order of the 5f electrons can distort a crystal far more here than it really does: in our tests it strained a cubic one by 3.5%.", "The moments on plutonium are the spins alone, without the orbital moment, which opposes the spin and is usually as large or larger. The real moments on plutonium, and their order, may be quite different, or they may vanish. With five 5f electrons plutonium's real moment is about 1 μB at most, and with six it is zero, so a larger spin here doesn't mean a larger real moment.", "r²SCAN puts the filled 5f levels of plutonium too high and the empty ones too low, so the real gap may be much wider than r²SCAN's, as it was by 1.5 to 2 eV in our tests of three dioxides.", "The ground state's two gaps alone don't show whether spin–orbit coupling has inverted the bands.", "r²SCAN+rVV10 can choose the wrong magnetic order, or give one to a crystal that really has none."], "caution": "The crystal's structure or ground state is in some doubt; see the notes after the results.", "structure": {"cell": {"a": 6.791, "b": 7.611, "c": 8.017, "alpha": 75.09, "beta": 88.18, "gamma": 64.02}, "sites": [["Sc", "2i", 0.4471, 0.9961, 0.2603], ["Pu", "1a", 0, 0, 0], ["Pu", "1b", 0, 0, 0.5], ["Br", "2i", 0.0201, 0.2851, 0.1779], ["Br", "2i", 0.0882, 0.2477, 0.688], ["Br", "2i", 0.4803, 0.7564, 0.0471], ["Br", "2i", 0.484, 0.7434, 0.5808]], "relaxed_in": "r²SCAN+rVV10", "starting_structure": "a calculated one from the Alexandria database"}, "values": {"is_altermagnet": false, "largest_spin_moment_within_a_sphere_μB": 5.33}, "ground_state": {"method": "r²SCAN+rVV10", "program": "dft", "energy_above_hull_meV_per_atom": 52, "magnetic_order": "antiferromagnetic", "kind_of_order_is_decided_in_this_method": false}, "notes_on_the_results": {"notes": ["In the calculated order, spins are parallel out to 3.72 Å, and opposed in all of the Sc–Sc pairs at 3.95 Å and in none of the Pu1–Pu2 pairs at 4.01 Å. An element's sites are numbered as they come in the structure. The real crystal's pattern can be another.", "It isn't an altermagnet, since a translation takes one spin's atoms to the other's, which makes the two spins' bands the same at every k-point. None of the orders that were searched is one.", "The remaining notes are on the crystal's structure and ground state.", "The crystal's relaxation began in space group C2/m with 6 atoms in the primitive cell, and didn't keep that symmetry.", "Against the structure on which the magnetic orders were first compared, the lowest one's relaxation strains the crystal by up to 3.9% and shifts atoms by up to 0.38 Å."]}}